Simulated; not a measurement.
{"formula": "CoIr6B3", "space_group": "P2_1/m", "property": "electric field gradients and quadrupole couplings", "method": {"name": "r²SCAN", "program": "dft", "known_error": "These runs use the DFT code's usual PAW data, as the ground state did."}, "notes": ["The gradients are for atoms at rest. Vzz is the tensor's principal value of largest size. A coupling is the size of eQVzz/h, for the isotope's tabulated quadrupole moment Q (Stone, IAEA, INDC(NDS)-0833, 2021). A site's number counts its element's sites in the structure's order.", "Spin–orbit coupling is left out, which can move the gradients at and beside Ir. In our tests it moved some heavy elements' by next to nothing, and Bi's in Bi₂Se₃ by over half.", "The gradients are those of the magnetic state, whose order, uneven filling of the orbitals or slight distortion can give a site a gradient or an asymmetry that the structure's symmetry forbids. Where it makes a site's atoms differ, the largest is given. An NQR line leaves out the hyperfine field of that order, which would split it.", "The remaining notes are on the crystal's structure and ground state.", "r²SCAN puts the magnetic metals Cr, Fe and Co too low in energy beside many of their compounds, so one that has been made can seem unstable, most of all where that element is among its competing phases.", "r²SCAN can give a metal moments that are too large, or that the real one lacks, and can choose the wrong order."], "caution": "Some of these results are doubtful; see the notes after them.", "values": {"sites": {"Co": {"Vzz_1e21_V_per_m2": 3.26, "asymmetry": 0.66, "isotope": "59Co", "quadrupole_coupling_size_MHz": 33.1, "highest_NQR_line_MHz": 6.77}, "Ir1": {"Vzz_1e21_V_per_m2": 8.61, "asymmetry": 0.26, "Vzz_axis": "at 35° to its shortest bond (to B)", "isotope": "191Ir", "quadrupole_coupling_size_MHz": 170, "highest_NQR_line_MHz": 85.9}, "Ir2": {"Vzz_1e21_V_per_m2": -10.1, "asymmetry": 0.48, "Vzz_axis": "at 46° to its shortest bond (to B)", "isotope": "191Ir", "quadrupole_coupling_size_MHz": 198, "highest_NQR_line_MHz": 103}, "Ir3": {"Vzz_1e21_V_per_m2": -11.3, "asymmetry": 0.11, "Vzz_axis": "towards a neighbouring B", "isotope": "191Ir", "quadrupole_coupling_size_MHz": 222, "highest_NQR_line_MHz": 111}, "Ir4": {"Vzz_1e21_V_per_m2": -9.15, "asymmetry": 0.2, "Vzz_axis": "at 42° to its shortest bond (to B)", "isotope": "191Ir", "quadrupole_coupling_size_MHz": 181, "highest_NQR_line_MHz": 90.9}, "Ir5": {"Vzz_1e21_V_per_m2": 6.06, "asymmetry": 0.84, "Vzz_axis": "at 25° to its shortest bond (to B)", "isotope": "191Ir", "quadrupole_coupling_size_MHz": 119, "highest_NQR_line_MHz": 66.4}, "Ir6": {"Vzz_1e21_V_per_m2": 10.7, "asymmetry": 0.06, "Vzz_axis": "at 82° to its shortest bond (to B)", "isotope": "191Ir", "quadrupole_coupling_size_MHz": 212, "highest_NQR_line_MHz": 106}, "B1": {"Vzz_1e21_V_per_m2": -1.01, "asymmetry": 0.96, "isotope": "11B", "quadrupole_coupling_size_MHz": 0.992, "highest_NQR_line_MHz": 0.567}, "B2": {"Vzz_1e21_V_per_m2": -0.26, "asymmetry": 0.8, "isotope": "11B", "quadrupole_coupling_size_MHz": 0.258, "highest_NQR_line_MHz": 0.142}, "B3": {"Vzz_1e21_V_per_m2": 0.31, "asymmetry": 0.89, "isotope": "11B", "quadrupole_coupling_size_MHz": 0.308, "highest_NQR_line_MHz": 0.173}}}, "structure": {"cell": {"a": 9.524, "b": 2.775, "c": 9.951, "beta": 113.87}, "sites": [["Co", "2e", 0.0345, 0.25, 0.4016], ["Ir", "2e", 0.2181, 0.25, 0.6911], ["Ir", "2e", 0.3884, 0.25, 0.3069], ["Ir", "2e", 0.5314, 0.25, 0.8951], ["Ir", "2e", 0.7036, 0.25, 0.5131], ["Ir", "2e", 0.8475, 0.25, 0.0821], ["Ir", "2e", 0.8896, 0.25, 0.8019], ["B", "2e", 0.2134, 0.25, 0.0932], ["B", "2e", 0.4233, 0.25, 0.6504], ["B", "2e", 0.6554, 0.25, 0.1369]], "relaxed_in": "r²SCAN", "starting_structure": "a calculated one from the Alexandria database"}, "ground_state": {"method": "r²SCAN", "program": "dft", "energy_above_hull_meV_per_atom": 24, "magnetic_order": "ferromagnetic", "kind_of_order_is_decided_in_this_method": false}, "notes_on_the_results": {"notes": ["By Löwdin's projections in the DFT code, Ir2's d orbitals hold 7.81 electrons, and dxy + dx²−y² − (dxz + dyz)/2 − dz² is +0.02, with z along the axis of Vzz; Ir3's d orbitals hold 7.81 electrons, and dxy + dx²−y² − (dxz + dyz)/2 − dz² is +0.06, with z along the axis of Vzz; Ir6's d orbitals hold 7.89 electrons, and dxy + dx²−y² − (dxz + dyz)/2 − dz² is −0.04, with z along the axis of Vzz. These counts move charge from anions to cations, so they compare only between sites with like neighbours, and to about 0.03 electron. A positive imbalance makes Vzz more positive, but uneven p orbitals, which aren't counted, often outweigh it.", "The gradient at Ir1, Ir2, Ir3, Ir4, Ir5 and Ir6 is less sure than the known error says.", "At Co, B1, B2 and B3, a coarser mesh of k-points may change the gradient by up to a quarter, or by 0.04 × 10²¹ V/m² where it is small.", "Where the asymmetry is near 1, Vzz's sign and axis say little.", "The remaining notes are on the crystal's structure and ground state.", "The magnetic order is undecided, since the lowest states are too close to rank with confidence."]}, "run_times": {"this_property": ["r²SCAN single point with electric field gradients (20 atoms, 768 k-points, spin-polarised): 5.2 min on 16 vCPUs (Intel Xeon).", "r²SCAN single point with electric field gradients on a coarser k-mesh as a check (20 atoms, 360 k-points, spin-polarised): 3.1 min on 16 vCPUs (Intel Xeon).", "r²SCAN single point (20 atoms, 480 k-points, spin-polarised): 3.6 min on 16 vCPUs (Intel Xeon).", "Together these used 3.2 vCPU-hours."]}}